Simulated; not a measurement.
{"what": "The passage of one Mn atom through monolayer 1H-MoSe₂ with a vacancy of one Mo and three of its Se neighbours (cut from the upper face).", "series": ["Metals through monolayer 1H-MoSe₂ with a vacancy of one Mo and three of its Se neighbours (cut from the upper face) (the metal changes)", "Mn through openings in monolayer 1H-MoSe₂ (the opening changes)"], "method": "Plane-wave PAW DFT in our DFT code, with a smooth cutoff about 480 eV, Gaussian smearing of 0.01 eV, a dipole correction and a search for lower electronic states at each minimum and top. Structures, and every value that names no other method, are from r²SCAN+rVV10 on Γ alone, at its own lattice constant. The values of HSE06+rVV10, rev-vdW-DF2, RPBE are single points at those structures, and not their own minima or saddles. HSE06's rVV10 has our DFT code's own fitted damping. RPBE has no dispersion. Each value under energies includes the change that r²SCAN+rVV10 gave on a Γ-centred 3×3 k-mesh. The periodic cell is neutral, with one guest, and the sheet free-standing, with no substrate, metal film or field. Energies are static, with no zero-point or thermal terms, and with collinear spin and no spin–orbit coupling.", "search": "The learned potential PET-MAD-S 1.6 proposed the structures: it dropped the atom on up to ten spots of each face (or of one, where they're alike) and put it at 16 random places in the sheet, all within 2.5 Å of the defect's middle, and relaxed 1 way through, of which 1 had its minima relaxed in DFT. The minima and tops given here were then relaxed in r²SCAN+rVV10, with every atom free and the cell fixed, the tops by a climbing elastic band. The atom was also dropped into the widest channel, and straight over the potential's best landing, in r²SCAN+rVV10 itself. The path is the lowest over all those hops, which may be joined through copies by symmetry. Hops that looked far lower than the highest weren't climbed. No path was tried on which the atom stays behind in place of one of the sheet's, so a lower route may exist. The landings and the path were chosen on the coarser k-mesh. In choosing the deepest minimum, one more within 0.15 eV of the lowest was also compared on the finer one.", "lab_check": "The barriers are unchecked, as we found no measured one for a metal's passage through a known opening. Against related measurements, mostly on supported sheets or bulk crystals, r²SCAN+rVV10 missed two of our marks. Taking a top under the free atom's energy plus 0.3 eV as passable, it gave 4 of 5 reported outcomes (3 of them inferred with DFT's help), but not the only one that was blocked, Au at bilayer silica. For K on graphene it gave a binding 46% (0.46 eV) stronger, and a height just over 7% lower, than those on graphite, against marks of 25% and 7%. It met our marks on 6 bond lengths in graphene's holes (1.2% off on average; 4 are EXAFS fits of N-doped carbon powders) and on adatoms' sites and magnetism (5 of 6 right, but not Co's site).", "known_errors": "The search can miss a lower path or minimum. A second one, with other random starts and twice the effort, moved 5 of 58 random cases' barriers by over 0.1 eV: one down by 0.4 eV (53%), and four up by 8 to 14%. Another learned potential led DFT to a barrier over 0.1 eV lower in 2 of 27 (by 4 to 5%), and to such a deeper minimum in 1 of 28 (by 7% of its binding). Cells about twice as large moved 10 barriers by 0.05 eV on average (1.5% of their mean, but 45% of the smallest), and their binding energies by up to 7%, though the cases that depend most on the k-mesh weren't among them. In 4 cases VASP, on the same structures, differed by up to 0.02 eV in the barrier (at most 8%) and up to 0.13 eV in the binding energy (29% of that one).", "definitions": "A minimum counts if the guest has pulled none of the sheet's atoms from its place and lies within 3.3 Å of the defect's axis, or else only where no other was found. A landing is the lowest such one that an atom dropped from that side relaxed into, which can lie within the sheet, or at which the proposed paths stopped at over 2.2 Å from the middle on that side, if the way from there has the same top. A barrier is the path's top over that landing, so it leaves out the energy to get away again afterwards. The binding energy is the free atom's and the empty sheet's, less that of the deepest minimum that counts, which needn't lie on the path. A height is over the sheet's middle plane, as that lies about the atom. The solid metal is Mn started in its antiferromagnetic γ form, which in r²SCAN+rVV10 slides to bcc.", "doubts": ["Some of these results are doubtful; see the notes after them."], "empty_sheet": {"cell": "Mo26Se51", "unstrained_lattice_constant_A": 3.304, "faces_are_alike": false, "widest_straight_channel_radius_to_the_nuclei_A": 1.8, "cell_moment_muB": {"r²SCAN+rVV10": 0.0, "HSE06+rVV10": 0.0, "rev-vdW-DF2": 0.0, "RPBE": 0.0}, "highest_filled_and_lowest_empty_level_from_the_upper_vacuum_eV": {"r²SCAN+rVV10": [-5.38, -4.5], "HSE06+rVV10": [-5.7, -4.41]}, "about": "This is the lowest form that was found from starts near the plain cut. One whose atoms have hopped to other sites could be lower.", "largest_move_as_the_opening_relaxed_A": 2.61, "rebuilt": "Its lowest form that was found, which is used here, has moved one Se from a height of -1.7 to 0.9 Å."}, "free_atom_moment_muB": {"r²SCAN+rVV10": 5.0, "HSE06+rVV10": 5.0, "rev-vdW-DF2": 5.0, "RPBE": 5.0}, "outcome": "A negative barrier means that those single points put the top's structure under the landing's, so that they show no barrier at that structure. In r²SCAN+rVV10 the cell's moment is 5 μB at the upper landing and 3 at the top, so the barrier assumes that the spin changes freely on the way. In r²SCAN+rVV10 the opening holds the atom 3.4 eV more tightly than the perfect sheet does, so getting away costs more than passing.", "energies": {"barrier_from_above_eV": {"r²SCAN+rVV10": 0.09, "HSE06+rVV10": 0.11, "rev-vdW-DF2": -0.01, "RPBE": -0.03}, "barrier_from_below_eV": {"r²SCAN+rVV10": 0.02, "HSE06+rVV10": 0.04, "rev-vdW-DF2": -0.03, "RPBE": -0.03}, "binding_energy_eV": {"r²SCAN+rVV10": 4.26, "HSE06+rVV10": 3.78, "rev-vdW-DF2": 4.16, "RPBE": 3.71}, "top_over_the_free_atom_eV": {"r²SCAN+rVV10": -4.17, "HSE06+rVV10": -3.67, "rev-vdW-DF2": -4.16, "RPBE": -3.74}, "deepest_minimum_over_the_solid_metal_eV": {"r²SCAN+rVV10": -0.8}, "top_over_the_solid_metal_eV": {"r²SCAN+rVV10": -0.72}, "deepest_minimum_over_an_adatom_on_the_perfect_sheet_eV": {"r²SCAN+rVV10": -3.37, "HSE06+rVV10": -3.1, "rev-vdW-DF2": -3.54, "RPBE": -3.54}, "top_over_an_adatom_on_the_perfect_sheet_eV": {"r²SCAN+rVV10": -3.29, "HSE06+rVV10": -2.99, "rev-vdW-DF2": -3.55, "RPBE": -3.57}}, "agreement": {"barrier_from_above": "The 4 functionals span 0.14 eV, and differ in sign.", "binding_energy": "The 4 functionals span 0.55 eV (13% of r²SCAN+rVV10's value), and agree on the sign.", "top_over_the_free_atom": "The 4 functionals span 0.50 eV (12% of r²SCAN+rVV10's value), and agree on the sign."}, "landing_from_above": {"height_A": -0.11, "nearest_neighbours_A": {"Se": [2.35, 2.42, 2.46], "Mo": [2.82, 2.82]}, "guest_hirshfeld_moment_muB": 3.78, "guest_bader_charge_e": 0.78, "largest_move_of_a_sheet_atom_A": 0.71, "cell_moment_muB": {"r²SCAN+rVV10": 5.0, "HSE06+rVV10": 5.0, "rev-vdW-DF2": 5.0, "RPBE": 5.0}, "highest_filled_and_lowest_empty_level_from_the_upper_vacuum_eV": {"r²SCAN+rVV10": [-5.35, -4.9], "HSE06+rVV10": [-5.66, -4.74]}}, "landing_from_below": {"height_A": -0.53, "nearest_neighbours_A": {"Se": [2.37, 2.42, 2.42], "Mo": [2.89, 2.89]}, "guest_hirshfeld_moment_muB": 3.77, "guest_bader_charge_e": 0.79, "largest_move_of_a_sheet_atom_A": 0.8, "cell_moment_muB": {"r²SCAN+rVV10": 5.0, "HSE06+rVV10": 5.0, "rev-vdW-DF2": 5.0, "RPBE": 5.0}, "highest_filled_and_lowest_empty_level_from_the_upper_vacuum_eV": {"r²SCAN+rVV10": [-5.38, -4.92], "HSE06+rVV10": [-5.69, -4.77]}}, "top_of_the_path": {"height_A": -0.47, "nearest_neighbours_A": {"Se": [2.37, 2.4, 2.42], "Mo": [2.87, 3.02]}, "guest_hirshfeld_moment_muB": 3.65, "guest_bader_charge_e": 0.79, "largest_move_of_a_sheet_atom_A": 0.79, "cell_moment_muB": {"r²SCAN+rVV10": 3.0, "HSE06+rVV10": 5.0, "rev-vdW-DF2": 3.0, "RPBE": 3.0}, "about_the_moments": "On the finer k-mesh r²SCAN+rVV10 gives the cell 5.0 μB, so these moments, and the splitting of any levels, come partly from the coarser one.", "highest_filled_and_lowest_empty_level_from_the_upper_vacuum_eV": {"r²SCAN+rVV10": [-5.36, -4.98], "HSE06+rVV10": [-5.7, -4.88]}, "energy_of_bending_the_sheet_alone_eV": 1.11}, "path": {"about": "From above to below, in r²SCAN+rVV10, without the finer mesh. Energies count from the landing from above, and the images' include the smearing's entropy.", "steps": [{"minimum_eV": 0.0, "height_A": -0.11, "nearest_neighbours_A": {"Se": [2.35, 2.42, 2.46], "Mo": [2.82, 2.82]}}, {"hop": "climbed", "top_eV": 0.09, "images_height_A": [-0.11, -0.23, -0.37, -0.47, -0.53], "images_eV": [0.0, 0.04, 0.06, 0.09, 0.06], "images_cell_moment_muB": [5.0, 3.0, 3.0, 3.0, 5.0]}, {"minimum_eV": 0.06, "height_A": -0.53, "nearest_neighbours_A": {"Se": [2.37, 2.42, 2.42], "Mo": [2.89, 2.89]}}], "crosses_this_far_from_the_axis_A": 0.6, "higher_paths_tops_eV": [0.15]}, "structures": {"about": "Cartesian positions in Å, from r²SCAN+rVV10, of the guest and of 24 of the sheet's atoms about its way.", "cell": [[14.866, 8.583, 0.0], [-14.866, 8.583, 0.0], [0.0, 0.0, 17.0]], "empty": ["Mo 3.38 0.04 -0.09", "Se 4.93 -0.96 1.61", "Se 4.98 -0.91 -1.74", "Se -3.30 1.85 1.64", "Se -3.29 1.95 -1.73", "Se 1.49 -0.78 -1.33", "Mo -1.69 2.83 -0.02", "Se 0.00 1.38 0.90", "Se -1.67 4.69 1.64", "Se -1.63 4.73 -1.67", "Mo 1.69 2.83 -0.02", "Se 3.30 1.85 1.64", "Se 3.29 1.95 -1.73", "Se 1.67 4.68 1.64", "Se 1.63 4.73 -1.67", "Mo -1.67 -2.89 -0.21", "Se 0.00 -3.60 1.54", "Se 0.00 -3.84 -1.81", "Mo 1.67 -2.88 -0.21", "Se 3.24 -3.75 1.56", "Se -3.24 -3.75 1.56", "Se -4.93 -0.96 1.61", "Mo -3.38 0.04 -0.09", "Se -1.49 -0.77 -1.32"], "landing_from_above": ["Mn 0.49 -0.26 -0.10", "Mo 3.31 -0.06 -0.19", "Se 4.87 -0.97 1.55", "Se 5.01 -0.93 -1.79", "Se -3.34 1.86 1.67", "Se -3.29 1.96 -1.69", "Se 1.76 -0.95 -1.96", "Mo -1.69 2.81 0.03", "Se -0.03 1.55 1.43", "Se -1.68 4.69 1.67", "Se -1.63 4.70 -1.64", "Mo 1.63 2.79 0.01", "Se 3.28 1.77 1.59", "Se 3.25 1.94 -1.72", "Se 1.66 4.66 1.67", "Se 1.60 4.69 -1.65", "Mo -1.65 -2.82 -0.18", "Se 0.03 -3.57 1.52", "Se 0.02 -3.82 -1.80", "Mo 1.70 -2.80 -0.23", "Se 3.25 -3.71 1.53", "Se -3.22 -3.72 1.58", "Se -4.92 -0.95 1.63", "Mo -3.36 0.06 -0.07", "Se -1.50 -0.73 -1.47"], "landing_from_below": ["Mn 0.00 0.45 -0.38", "Mo 3.32 0.00 -0.13", "Se 4.89 -0.96 1.59", "Se 4.97 -0.91 -1.76", "Se -3.28 1.83 1.61", "Se -3.22 1.96 -1.70", "Se 1.59 -0.85 -1.67", "Mo -1.58 2.83 0.04", "Se 0.00 1.68 1.64", "Se -1.67 4.70 1.69", "Se -1.59 4.70 -1.64", "Mo 1.58 2.83 0.04", "Se 3.28 1.83 1.61", "Se 3.22 1.96 -1.70", "Se 1.67 4.71 1.69", "Se 1.59 4.70 -1.64", "Mo -1.63 -2.87 -0.20", "Se 0.00 -3.62 1.54", "Se 0.00 -3.86 -1.81", "Mo 1.63 -2.87 -0.20", "Se 3.23 -3.73 1.55", "Se -3.23 -3.73 1.55", "Se -4.89 -0.96 1.59", "Mo -3.32 0.00 -0.13", "Se -1.59 -0.85 -1.67"], "top_of_the_path": ["Mn 0.13 0.36 -0.34", "Mo 3.31 -0.02 -0.14", "Se 4.89 -0.96 1.58", "Se 4.97 -0.92 -1.77", "Se -3.28 1.84 1.62", "Se -3.22 1.96 -1.69", "Se 1.63 -0.87 -1.76", "Mo -1.59 2.82 0.04", "Se -0.02 1.66 1.63", "Se -1.67 4.70 1.69", "Se -1.59 4.70 -1.64", "Mo 1.57 2.81 0.04", "Se 3.27 1.82 1.60", "Se 3.22 1.95 -1.70", "Se 1.66 4.70 1.69", "Se 1.59 4.69 -1.64", "Mo -1.63 -2.86 -0.19", "Se 0.01 -3.61 1.54", "Se 0.00 -3.85 -1.80", "Mo 1.64 -2.84 -0.20", "Se 3.23 -3.72 1.54", "Se -3.23 -3.73 1.56", "Se -4.89 -0.95 1.59", "Mo -3.31 0.01 -0.11", "Se -1.55 -0.82 -1.62"]}, "notes_on_the_results": {"doubts": ["The top is a crossing of two electronic states, and not a smooth saddle. Other functionals would put that crossing elsewhere, so their single points there are probably too low."]}, "run_times": ["relaxation with r²SCAN+rVV10 in our DFT code (3 atoms): 7 s on 8 vCPUs (AMD EPYC).", "starting structures, relaxed by the learned potential PET-MAD-S 1.6 (77 atoms): 65 s on 4 vCPUs (AMD EPYC).", "r²SCAN+rVV10 relaxations in our DFT code, with searches for lower electronic states, 36 runs (77 to 78 atoms): 201 to 5,408 s each on 16 vCPUs (AMD EPYC, Intel Xeon).", "a search for resting places and paths, by the learned potential PET-MAD-S 1.6 (78 atoms): 213 s on 8 vCPUs (Intel Xeon).", "r²SCAN+rVV10 climbing elastic band in our DFT code, with a search for lower electronic states at its top, 3 runs (78 atoms): 1,153 to 3,435 s each on 16 vCPUs (AMD EPYC, Intel Xeon).", "single points in our DFT code, with searches for lower electronic states, by r²SCAN+rVV10, rev-vdW-DF2, RPBE, 6 runs (1 to 78 atoms): 38 to 1,976 s each on 16 vCPUs (AMD EPYC, Intel Xeon, Intel Xeon 6975P-C).", "HSE06+rVV10 single point in our DFT code, started from r²SCAN+rVV10's, with searches for lower electronic states, 3 runs (78 atoms): 137 to 168 s each on one H100.", "single points in our DFT code, with searches for lower electronic states, by r²SCAN+rVV10 (77 atoms): 1,428 s on 16 vCPUs (AMD EPYC).", "HSE06+rVV10 single point in our DFT code, started from r²SCAN+rVV10's, with searches for lower electronic states, 2 runs (1 to 77 atoms): 14 to 151 s each on one H200.", "r²SCAN+rVV10 relaxation of the solid metal in our DFT code (2 atoms): 13 s on 8 vCPUs (AMD EPYC)."]}